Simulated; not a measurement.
{"material": "amorphous ZrO₂", "defect": "Se in place of O", "method": "These results are calculated by density functional theory, in the hybrid HSE06 unless a key names another functional. The film is modelled by 6 periodic cells, with no surface, which were chosen from 12 for a low energy and a wide gap. First the learned potential PET-MAD-S 1.6 quenched them from the melt at about 70 K/ps, with springs to keep hot anions from pairing. r²SCAN then aged each by keeping whichever of over 100 local disturbances lowered it, and r²SCAN+rVV10 relaxed it to zero stress. Plain r²SCAN then relaxed its atoms once more. Each site is a random O atom of a cell. The film only relaxes about the defect, and isn't melted or annealed with it, so an impurity that was there during growth may be bonded otherwise. Our plane-wave PAW DFT code relaxed each charge at fixed volume and spin, first in r²SCAN (500 eV) from distorted starts and from the neighbouring charges' structures, and then in HSE06 (450 eV) from the best of those, at Γ. Spin–orbit coupling and zero-point motion are left out. Charged cells have Kumagai and Oba's correction, and vertical levels that of Gake et al., both in our own code, with the film's dielectric constants from perturbation theory in r²SCAN, at Γ in one to three of its cells.", "known_error": "In our tests, mostly on vacancies, H and main-group guests in oxides and nitrides, a site's thermodynamic level in HSE06 moved by 0.05 eV in VASP at the same structures (root mean square), by 0.2 in a cell four times as large, and by 0.2 with 60% more starts, which moved a mean of six sites by 0.1. Most hardly moved, and a few by 1 eV or more. Those starts moved HSE06's vertical levels by 0.4 eV, and formation energies in both HSE06 and r²SCAN by 0.2, apart from two sites in Si₃N₄. Where we compared them, HSE06's gaps of such cells lay from about 1.5 eV under measured ones (SiO₂ and AlN) to about 1 over (Nb₂O₅), so whether a level near an edge is in a real film's gap isn't settled.", "check_against_measurements": "In HSE06, eleven vertical levels in amorphous oxides were 0.9 eV from measured absorption, photoemission and detrapping energies (root mean square), which misses our bar of 0.6, though an absorption also has the attraction that these leave out. The error in a change was 1.2 eV, against 2.1 for predicting none. HSE06's thermodynamic levels in two silicate glasses failed against redox potentials in melts: under 80% of pairs were in order, and changes were worse than predicting none. A melt compensates each charge and these cells don't, and the errors follow the defect's charge, by about 1 eV for each unit.", "definitions": "A level is the Fermi level at which two relaxed charges are equal in energy, whatever barrier lies between them. A vertical level keeps the atoms of its first charge, and has no attraction between electron and hole. Each method's edges are its own highest filled and lowest empty levels of the same cell with nothing added. They can be tail states, and they and the film's own traps can lie on the miscoordinated atoms that a fast quench leaves. U is the level at which a charge gains an electron less that at which it loses one. It is given only at sites where every carrier is on or beside the defect, so its mean needn't be the difference of the mean levels. A carrier counts as spread if under about half of it lies in a sphere of 15 atoms' volume. So small a cell can't hold a shallow, hydrogen-like state. A state with no unpaired electron is spin-restricted. Each method has its own state of each charge, which is the lowest that it found, except that one with a spread carrier has to be 0.7 eV lower to count, and one with a carrier trapped elsewhere 0.5 eV. Charges that weren't tried can be lower, as the film itself can trap further carriers. A bond is any contact within 0.45 Å of the covalent radii's sum that no third atom bridges at over 80°. Formation energies have the Fermi level at the method's own valence edge, and exchange atoms with trigonal Se and O₂ molecules. They leave out what the glass itself gained, where undoing the defect shows a gain. An atom's spin or share is that in its Voronoi cell.", "charges_tried": ["+2", "+1", "0", "−1"], "site": "4 of 6", "place_angstrom": [6.3, 4.5, 7.44], "bonds_of_the_O_that_was_there_in_r2scan": "Zr at 2.19, Zr at 2.20, Zr at 2.31, Zr at 2.38 Å", "the_host_cells_atoms_by_number_of_bonds_in_r2scan": {"O": {"2": 1, "3": 39, "4": 31, "5": 1}, "Zr": {"5": 1, "6": 10, "7": 18, "8": 6, "9": 1}}, "structure_before_relaxing_made_from_the_r2scan_host": {"lattice_angstrom": [[11.041, -0.107, 0.122], [-0.105, 10.782, 0.028], [0.122, 0.026, 10.953]], "positions_angstrom": {"O1": [5.51, 8.08, 8.32], "O2": [8.86, 9.59, 6.84], "O3": [7.61, 2.28, 3.08], "O4": [1.16, 2.98, 8.62], "O5": [11.15, 0.5, 3.02], "O6": [10.38, 8.75, 3.16], "O7": [1.52, 3.02, 2.98], "O8": [6.47, 6.99, 5.69], "O9": [3.62, 4.67, 4.07], "O10": [1.68, 5.75, 6.64], "O11": [10.13, 2.62, 3.97], "O12": [0.01, 10.02, 5.31], "O13": [8.97, 2.96, 6.81], "O14": [3.44, 6.19, 1.74], "O15": [5.95, 10.81, 1.0], "O16": [10.96, 1.45, 0.61], "O17": [1.36, 7.7, 2.43], "O18": [6.65, 10.37, 7.87], "O19": [3.98, 9.47, 10.57], "O20": [0.98, 7.93, 10.6], "O21": [0.72, 5.46, 1.34], "O22": [4.55, 5.43, 10.55], "O23": [4.47, 9.23, 6.11], "O24": [5.47, 8.26, 1.84], "O25": [9.02, 11.32, 9.09], "O26": [6.74, 1.75, 6.03], "O27": [7.2, 5.17, 1.77], "O28": [3.93, 6.95, 5.13], "O29": [5.68, 6.32, 3.46], "O30": [2.52, 0.99, 10.52], "O31": [7.64, -1.32, 10.39], "O32": [5.76, 2.84, 0.75], "O33": [9.82, 8.29, 8.94], "O34": [1.56, 7.88, 5.03], "O35": [2.75, 9.08, 8.3], "O36": [1.91, 10.08, 1.52], "O37": [4.08, 3.5, 6.29], "O38": [7.22, 4.72, 9.86], "O39": [0.88, 5.55, 4.19], "O40": [8.94, 8.22, 0.98], "O41": [7.56, 8.13, 3.37], "O42": [6.88, 9.59, 5.28], "O43": [6.84, 4.45, 4.73], "O44": [9.06, 0.79, 5.12], "O45": [0.67, 7.89, 7.31], "O46": [8.34, 10.53, 2.71], "O47": [5.5, -0.41, 3.36], "O48": [9.83, 6.15, 10.54], "O49": [5.21, 0.97, 9.47], "O50": [3.99, 3.34, 8.91], "O51": [4.86, 1.91, 4.15], "O52": [9.47, 3.35, 9.7], "O53": [9.57, 6.08, 2.7], "O54": [1.84, 5.56, 9.3], "O55": [7.26, 2.23, 8.6], "O56": [9.19, 7.46, 5.36], "O57": [6.47, 7.07, 10.67], "O58": [8.13, 1.59, 0.54], "O59": [2.18, 0.72, 4.27], "O60": [10.13, 5.5, 7.65], "O61": [3.83, 1.21, 1.72], "O62": [4.37, 0.84, 7.04], "O63": [9.39, 4.86, 4.84], "O64": [3.43, 8.74, 3.34], "O65": [2.5, 3.34, 0.59], "O66": [1.54, 2.87, 5.88], "O67": [10.7, 0.94, 7.19], "O68": [9.55, 3.51, 1.63], "O69": [7.68, 6.7, 8.24], "O70": [0.52, 10.59, 9.18], "O71": [4.08, 5.98, 7.49], "Zr72": [10.72, 9.62, 7.65], "Zr73": [2.8, 7.58, 6.77], "Zr74": [7.3, 9.25, 1.59], "Zr75": [3.0, 2.78, 4.47], "Zr76": [8.45, 4.33, 8.25], "Zr77": [0.15, 6.69, 9.0], "Zr78": [5.44, 2.51, 7.7], "Zr79": [7.26, 0.61, 10.04], "Zr80": [8.38, 7.53, 10.12], "Zr81": [1.66, 1.44, 1.62], "Zr82": [7.89, 3.7, 0.48], "Zr83": [10.78, 4.38, 3.03], "Zr84": [10.85, 1.71, 9.5], "Zr85": [5.32, 11.05, 5.41], "Zr86": [4.04, 9.83, 1.67], "Zr87": [5.87, 1.57, 2.38], "Zr88": [5.1, 5.24, 5.52], "Zr89": [5.41, 8.26, 4.19], "Zr90": [10.85, 6.29, 5.84], "Zr91": [1.23, 9.45, 3.61], "Zr92": [1.96, 9.71, 10.28], "Zr93": [7.88, 6.15, 3.91], "Zr94": [2.4, 4.1, 7.58], "Zr95": [9.0, 9.47, 4.52], "Zr96": [2.4, 5.25, 0.23], "Zr97": [5.48, 6.19, 1.32], "Zr98": [2.59, 6.54, 3.58], "Zr99": [8.26, 3.01, 4.91], "Zr100": [0.26, 1.38, 5.06], "Zr101": [9.49, 1.45, 2.2], "Zr102": [7.15, 8.35, 7.05], "Zr103": [4.1, 2.28, 10.67], "Zr104": [10.69, 7.28, 1.55], "Zr105": [8.44, 0.9, 7.16], "Zr106": [4.62, 9.93, 8.41], "Zr107": [5.67, 6.0, 8.92], "Se108": [6.3, 4.5, 7.44]}}, "gap_in_hse06_ev": 4.98, "gap_in_r2scan_ev": 3.82, "levels": [{"charges": "+2/+1", "above_valence_edge_in_hse06_ev": 2.33, "below_conduction_edge_in_hse06_ev": 2.65, "above_valence_edge_in_r2scan_ev": 1.35}, {"charges": "+1/0", "above_valence_edge_in_hse06_ev": 1.38, "below_conduction_edge_in_hse06_ev": 3.6, "above_valence_edge_in_r2scan_ev": 0.67}, {"charges": "0/−1", "above_valence_edge_in_hse06_ev": 4.32, "below_conduction_edge_in_hse06_ev": 0.66, "above_valence_edge_in_r2scan_ev": 3.47, "notes_on_hse06": ["Here a carrier lies mainly on the film's atoms beyond the defect's first neighbours at charge −1, in a trap that the film has anyway or that the defect made."]}, {"charges": "+2/0", "above_valence_edge_in_hse06_ev": 1.85, "below_conduction_edge_in_hse06_ev": 3.12, "above_valence_edge_in_r2scan_ev": 1.01}], "vertical_levels": [{"from_charge": "+2", "to_charge": "+1", "above_valence_edge_in_hse06_ev": 4.44, "below_conduction_edge_in_hse06_ev": 0.54}, {"from_charge": "+1", "to_charge": "+2", "above_valence_edge_in_hse06_ev": 0.29, "below_conduction_edge_in_hse06_ev": 4.69}, {"from_charge": "+1", "to_charge": "0", "above_valence_edge_in_hse06_ev": 2.73, "below_conduction_edge_in_hse06_ev": 2.25}, {"from_charge": "0", "to_charge": "+1", "above_valence_edge_in_hse06_ev": 0.23, "below_conduction_edge_in_hse06_ev": 4.75}], "u_by_charge_in_hse06_ev": {"+1": -0.95}, "states_in_hse06": [{"charge": "+2", "unpaired_electrons": 0, "carriers": "on or beside the defect", "lowest_of_the_charges_tried_at_fermi_levels": "below 1.85 eV", "formation_energy_in_r2scan_ev": 3.05, "correction_included_in_hse06_ev": 0.58, "bonds_of_the_added_Se": "O at 1.93, Zr at 2.60, Zr at 2.74, Zr at 2.81 Å", "new_bonds_between_anions": ["O43–Se108 at 1.93 Å"], "unpaired_electrons_tried_in_either_method": [0, 2], "starts": {"HSE06": 1, "r²SCAN": 11}, "largest_force_ev_per_angstrom": 0.011, "relaxed_positions_of_atoms_that_moved_over_0.15_angstrom": {"O1": [5.35, 8.19, 8.46], "O3": [7.55, 2.24, 3.25], "O10": [1.88, 5.74, 6.5], "O13": [9.21, 2.85, 6.9], "O23": [4.7, 9.24, 6.17], "O27": [7.01, 4.96, 1.51], "O28": [3.92, 7.08, 5.04], "O30": [2.33, 1.05, 10.49], "O32": [5.71, 2.76, 0.6], "O33": [9.98, 8.29, 9.0], "O38": [7.27, 4.7, 9.42], "O43": [6.82, 4.48, 5.2], "O48": [9.69, 5.9, 10.06], "O52": [9.59, 3.13, 9.9], "O58": [7.97, 1.57, 0.68], "O60": [10.44, 5.47, 7.55], "O68": [9.38, 3.5, 1.66], "O69": [7.58, 7.11, 8.24], "O71": [4.2, 6.07, 7.42], "Zr76": [9.11, 4.25, 8.42], "Zr78": [5.41, 2.35, 7.74], "Zr82": [7.81, 3.63, 0.33], "Zr84": [11.04, 1.54, 9.57], "Zr88": [4.89, 5.35, 5.44], "Zr90": [11.0, 6.36, 5.8], "Zr93": [7.96, 6.26, 4.18], "Zr99": [8.35, 2.92, 5.0], "Zr102": [6.91, 8.57, 7.03], "Zr107": [5.66, 6.24, 9.02], "Se108": [6.88, 4.57, 7.12]}}, {"charge": "+1", "unpaired_electrons": 1, "carriers": "on or beside the defect", "formation_energy_in_r2scan_ev": 4.4, "correction_included_in_hse06_ev": 0.24, "bonds_of_the_added_Se": "Zr at 2.61, Zr at 2.65, Zr at 2.69, Zr at 2.71 Å", "atoms_with_most_spin": [{"atom": "Se108", "spin": 0.46}, {"atom": "O43", "spin": 0.29, "from_the_added_atom_angstrom": 2.4, "bonds": "Zr at 2.10, Zr at 2.14, Zr at 2.18 Å"}, {"atom": "O38", "spin": 0.11, "from_the_added_atom_angstrom": 2.7, "bonds": "Zr at 2.07, Zr at 2.10, Zr at 2.43 Å"}], "unpaired_electrons_tried_in_either_method": [1], "starts": {"HSE06": 1, "r²SCAN": 14}, "largest_force_ev_per_angstrom": 0.043, "relaxed_positions_of_atoms_that_moved_over_0.15_angstrom": {"O1": [5.35, 8.19, 8.42], "O3": [7.57, 2.21, 3.23], "O13": [9.2, 2.81, 6.84], "O23": [4.71, 9.25, 6.14], "O27": [7.07, 5.05, 1.65], "O30": [2.35, 1.06, 10.49], "O33": [9.96, 8.28, 9.0], "O38": [7.52, 4.82, 9.7], "O42": [6.94, 9.7, 5.19], "O52": [9.67, 3.16, 9.93], "O58": [8.0, 1.6, 0.66], "O60": [10.29, 5.49, 7.7], "O67": [10.79, 0.81, 7.22], "O69": [7.58, 7.12, 8.27], "Zr76": [9.01, 4.09, 8.4], "Zr84": [11.07, 1.54, 9.59], "Zr88": [4.96, 5.32, 5.35], "Zr93": [7.96, 6.23, 4.1], "Zr102": [6.93, 8.55, 7.02], "Zr107": [5.68, 6.26, 9.01], "Se108": [6.77, 4.63, 7.15]}}, {"charge": "0", "unpaired_electrons": 0, "lowest_of_the_charges_tried_at_fermi_levels": "above 1.85 eV and below 4.32 eV", "formation_energy_in_r2scan_ev": 5.08, "bonds_of_the_added_Se": "Zr at 2.61, Zr at 2.61, Zr at 2.62, Zr at 2.64 Å", "unpaired_electrons_tried_in_either_method": [0], "starts": {"HSE06": 1, "r²SCAN": 10}, "largest_force_ev_per_angstrom": 0.031, "relaxed_positions_of_atoms_that_moved_over_0.15_angstrom": {"O1": [5.33, 8.22, 8.35], "O3": [7.58, 2.15, 3.21], "O8": [6.51, 7.07, 5.57], "O9": [3.56, 4.64, 3.91], "O13": [9.14, 2.83, 6.8], "O23": [4.68, 9.24, 6.08], "O27": [7.09, 5.11, 1.61], "O38": [7.7, 4.99, 9.82], "O42": [6.94, 9.7, 5.17], "O43": [6.91, 4.48, 4.4], "O48": [10.01, 6.16, 10.59], "O52": [9.67, 3.16, 9.85], "O69": [7.54, 7.14, 8.26], "O71": [3.94, 6.1, 7.75], "Zr76": [8.91, 4.12, 8.36], "Zr80": [8.43, 7.39, 10.08], "Zr84": [11.04, 1.56, 9.55], "Zr88": [5.11, 5.21, 5.13], "Zr93": [8.01, 6.24, 4.04], "Zr102": [6.93, 8.54, 6.99], "Zr107": [5.6, 6.29, 9.01], "Se108": [6.59, 4.67, 7.22]}}, {"charge": "−1", "unpaired_electrons": 1, "carriers": "some trapped elsewhere in the film", "lowest_of_the_charges_tried_at_fermi_levels": "above 4.32 eV", "formation_energy_in_r2scan_ev": 8.54, "correction_included_in_hse06_ev": -0.11, "bonds_of_the_added_Se": "Zr at 2.61, Zr at 2.62, Zr at 2.62, Zr at 2.63 Å", "atoms_with_most_spin": [{"atom": "Zr106", "spin": 0.37, "from_the_added_atom_angstrom": 5.9, "bonds": "O at 2.03, O at 2.06, O at 2.15, O at 2.19, O at 2.30, O at 2.38, O at 2.44 Å"}, {"atom": "Zr92", "spin": 0.28, "from_the_added_atom_angstrom": 7.5, "bonds": "O at 2.02, O at 2.02, O at 2.12, O at 2.15, O at 2.25, O at 2.29 Å"}], "other_minima": [{"uncorrected_energy_over_this_in_hse06_ev": 0.47, "unpaired_electrons": 1}], "unpaired_electrons_tried_in_either_method": [1], "starts": {"HSE06": 3, "r²SCAN": 11}, "largest_force_ev_per_angstrom": 0.015, "relaxed_positions_of_atoms_that_moved_over_0.15_angstrom": {"O1": [5.29, 8.2, 8.35], "O3": [7.57, 2.15, 3.23], "O13": [9.15, 2.84, 6.81], "O18": [6.62, 10.51, 7.93], "O20": [1.15, 7.85, 10.65], "O23": [4.7, 9.27, 6.07], "O27": [7.1, 5.12, 1.62], "O30": [2.34, 1.08, 10.54], "O35": [2.68, 8.94, 8.26], "O38": [7.73, 5.02, 9.83], "O42": [6.94, 9.72, 5.18], "O43": [6.89, 4.48, 4.44], "O48": [10.03, 6.17, 10.59], "O52": [9.67, 3.17, 9.89], "O58": [8.0, 1.61, 0.64], "O69": [7.53, 7.18, 8.26], "O71": [3.99, 6.02, 7.65], "Zr76": [8.94, 4.12, 8.38], "Zr77": [0.3, 6.79, 9.07], "Zr80": [8.43, 7.38, 10.08], "Zr84": [11.05, 1.55, 9.59], "Zr88": [5.1, 5.24, 5.2], "Zr93": [7.98, 6.24, 4.03], "Zr102": [6.88, 8.58, 7.02], "Zr106": [4.41, 10.04, 8.37], "Zr107": [5.6, 6.32, 9.0], "Se108": [6.62, 4.67, 7.25]}}]}